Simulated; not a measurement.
{"formula": "Cu2TiTe3", "space_group": "C2/m", "property": "Seebeck coefficient against doping and temperature", "of": {"carriers": "electrons"}, "method": {"name": "Boltzmann equation at a constant relaxation time, on HSE06's bands with spin–orbit coupling, as our own script fitted them to its levels and r²SCAN's", "program": "The DFT code and BoltzTraP2 26.3.1", "known_error": "In our tests on five undoped semimetals at 300 K, it had the wrong sign in two, and missed the measured coefficients by 8 to 79 μV/K, while it gave another, Fe₂VAl, a false gap of about 1 eV. In later tests with the DFT code on ScAs and WSi₂, whose bands overlap by over 1 eV, it had the right signs, and missed their small coefficients by up to 7 μV/K. In our tests on 16 doped crystals with gaps under 1 eV in r²SCAN, it missed 66 measured coefficients by 20 μV/K in the median, and nine in ten by under 70."}, "notes": ["BoltzTraP2 interpolated the bands from 356 k-points that symmetry leaves distinct, and misses further points near the edges by about 1 meV.", "The undoped values hang on the gap, and the coefficient above all on the assumption that electrons and holes have the same relaxation time. At 300 K they hold only for a perfect crystal, since a real one's defects can outnumber so few carriers.", "Each mass is that of one parabolic band with as many electrons and the same conductivity or Seebeck coefficient. Those are of the electrons alone, and count the undoped crystal's own among them.", "The values without an axis are for grains of all orientations side by side. In so low a symmetry the axes are the conductivity's principal ones, which are found anew at each doping and temperature.", "While one sign of carrier conducts, the coefficient depends on how the relaxation time changes with energy, and not on its length. The second set of values has scattering in proportion to the density of states, which in doped crystals missed measurements by more, nearly always falling short, and sometimes had the wrong sign.", "The highest power factor is sought among the dopings of 10¹⁷ to 10²¹ per cm³ that give the coefficient the carriers' own sign, and leave the Fermi level within 0.5 eV of the gap.", "Doping only moves the Fermi level in the static crystal's bands, which is crude at 10²¹ per cm³. Phonon drag and polarons are left out, and whether the crystal can be so doped or so heated isn't calculated.", "The remaining notes are on the crystal's structure and ground state.", "r²SCAN puts Cu's and Ag's filled d levels too high, so such a compound's gap is typically 0.6 to 1.1 eV too narrow, and can close."], "caution": "Some of these results are doubtful; see the notes after them.", "structure": {"cell": {"a": 19.987, "b": 4.003, "c": 7.179, "beta": 97.69}, "sites": [["Cu", "4i", 0.0456, 0, 0.1521], ["Cu", "4i", 0.2852, 0, 0.575], ["Ti", "4i", 0.3537, 0, 0.9393], ["Te", "4i", 0.0859, 0, 0.8317], ["Te", "4i", 0.2481, 0, 0.2117], ["Te", "4i", 0.4158, 0, 0.6369]], "relaxed_in": "r²SCAN", "starting_structure": "a measured one from the Crystallography Open Database"}, "values": {"net_doping_per_cm3": [1e+18, 1e+19, 1e+20, 1e+21], "seebeck_coefficient_microvolt_per_K": {"300 K": [-539, -349, -159, -23], "600 K": [-8, -290, -221, -52], "900 K": [38, -29, -224, -82]}, "seebeck_coefficient_with_scattering_by_density_of_states_microvolt_per_K": {"300 K": [-500, -324, -136, 27], "600 K": [116, -181, -188, 6], "900 K": [92, 45, -166, -20]}, "seebeck_coefficient_by_axis_microvolt_per_K": {"best conducting": {"300 K": [-539, -348, -159, -18], "600 K": [-40, -301, -221, -43], "900 K": [-3, -67, -225, -68]}, "second": {"300 K": [-543, -349, -158, -16], "600 K": [61, -327, -218, -49], "900 K": [136, 30, -230, -86]}, "third": {"300 K": [-532, -357, -162, -71], "600 K": [40, -112, -238, -114], "900 K": [49, 42, -201, -145]}}, "conductivity_over_relaxation_time_1e18_per_ohm_m_s": {"300 K": [0.034, 0.34, 3.5, 28], "600 K": [0.29, 0.44, 3.4, 25], "900 K": [1.4, 1.4, 3.2, 22]}, "conductivity_over_relaxation_time_by_axis_1e18_per_ohm_m_s": {"best conducting": {"300 K": [0.07, 0.69, 7.1, 57], "600 K": [0.56, 0.88, 7.0, 50], "900 K": [2.6, 2.6, 6.5, 42]}, "second": {"300 K": [0.025, 0.25, 2.6, 19], "600 K": [0.19, 0.3, 2.5, 17], "900 K": [1.0, 0.98, 2.3, 15]}, "third": {"300 K": [0.0069, 0.068, 0.73, 7.7], "600 K": [0.12, 0.12, 0.76, 8.1], "900 K": [0.61, 0.6, 0.91, 7.8]}}, "undoped_seebeck_coefficient_microvolt_per_K": {"300 K": 118, "600 K": 46, "900 K": 45}, "undoped_seebeck_coefficient_with_scattering_by_density_of_states_microvolt_per_K": {"300 K": 382, "600 K": 152, "900 K": 97}, "undoped_seebeck_coefficient_by_axis_microvolt_per_K": {"best conducting": {"300 K": 112, "600 K": 12, "900 K": 4}, "second": {"300 K": 205, "600 K": 153, "900 K": 146}, "third": {"300 K": 19, "600 K": 28, "900 K": 52}}, "undoped_conductivity_over_relaxation_time_1e18_per_ohm_m_s": {"300 K": 0.0049, "600 K": 0.29, "900 K": 1.4}, "undoped_conductivity_over_relaxation_time_by_axis_1e18_per_ohm_m_s": {"best conducting": {"300 K": 0.01, "600 K": 0.56, "900 K": 2.6}, "second": {"300 K": 0.0028, "600 K": 0.19, "900 K": 1.0}, "third": {"300 K": 0.0019, "600 K": 0.12, "900 K": 0.62}}, "undoped_carriers_of_each_sign_per_cm3": {"300 K": 5.5e+16, "600 K": 3.6e+18, "900 K": 2e+19}, "fermi_level_above_the_conduction_band_bottom_eV": {"300 K": [-0.1, -0.04, 0.04, 0.25], "600 K": [-0.18, -0.13, 0.0, 0.23], "900 K": [-0.19, -0.17, -0.05, 0.2]}, "conductivity_mass_in_electron_masses": {"300 K": [0.84, 0.83, 0.81, 1.0], "600 K": [0.83, 0.83, 0.83, 1.1], "900 K": [0.93, 0.93, 0.94, 1.3]}, "seebeck_mass_in_electron_masses": {"300 K": [1.5, 1.5, 1.4, 0.75], "600 K": [1.3, 1.3, 1.3, 0.87], "900 K": [1.2, 1.2, 1.2, 0.95]}, "highest_power_factor_over_relaxation_time_1e10_W_per_m_K2_s": {"300 K": 8.9, "600 K": 18, "900 K": 24}, "doping_at_that_power_factor_per_cm3": {"300 K": 1e+20, "600 K": 2e+20, "900 K": 3e+20}, "seebeck_coefficient_at_that_power_factor_microvolt_per_K": {"300 K": -139, "600 K": -165, "900 K": -165}, "gap_of_these_bands_eV": 0.32}, "ground_state": {"method": "r²SCAN", "program": "dft", "energy_above_hull_meV_per_atom": 0, "magnetic_order": "none"}, "notes_on_the_results": {"notes": ["The bands are r²SCAN's, corrected by a fit to HSE06's own levels at 48 k-points. Near the edges the fit misses a point that is left out of it by about 10 meV, on average.", "The bands have a gap of 0.32 eV, against next to no gap or overlap in r²SCAN with spin–orbit coupling. HSE06 was made self-consistent on a thin k-mesh, which can widen a narrow gap by about 0.05 eV.", "Within 0.3 eV of their bottom, the conduction bands have minima at the zone-boundary point k = (0, 0, 0.5) (one valley) and at a point near k = (0.95, 0.41, −0.48) (2 valleys, 0.25 eV higher). Here k is in the reciprocal axes of the conventional cell. Near the valence band's top the fit misses one of HSE06's own levels by 28 meV. Valleys with a barrier of under 15 meV between them count as one.", "If the real crystal has a gap, even HSE06 may leave it too narrow or closed, since the structure was relaxed without one, which can move the bonds that set it.", "The undoped crystal's own electrons and holes change the coefficient by 10 μV/K or more up to 10¹⁹ per cm³ at 600 K and up to 10²⁰ at 900 K, and the second set's often at heavier doping and lower temperature too. Those values, of which some even have their sign reversed, hang on the gap, and on giving electrons and holes the same relaxation time.", "The remaining notes are on the crystal's structure and ground state.", "Spin–orbit coupling takes the ground state's density of states at the Fermi level from 0.03 to 0.06 per eV per atom."]}, "run_times": {"this_property": ["r²SCAN+SOC single point with band energies, 10 runs (12 atoms, 200 k-points): from 40 s (bands at 6 k-points) to 85 s (bands at 63 k-points) on 16 vCPUs (AMD EPYC), summing to 10 min.", "Gaussian-process model of a hybrid's correction to the bands, 4 runs: 1 to 2 s each on 4 vCPUs (AMD EPYC), summing to 7 s.", "HSE06+SOC single point with band energies, 6 runs (12 atoms, 15 k-points, light settings): from 74 s (bands at 6 k-points) to 87 s (bands at 9 k-points) on 32 vCPUs (AMD EPYC), summing to 8.2 min.", "BoltzTraP2, band interpolation and Boltzmann transport (12 atoms, 12 bands, 356 irreducible k-points): 23 s on 4 vCPUs (AMD EPYC).", "BoltzTraP2, band interpolation and search for valleys (12 atoms, 12 bands, 356 irreducible k-points): 11 s on 4 vCPUs (AMD EPYC).", "Together these used 7.2 vCPU-hours."]}}